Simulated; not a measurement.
{"formula": "CrPd2Cu", "space_group": "P4/mmm", "property": "magnetic ground state among collinear orders", "method": {"name": "r²SCAN", "program": "dft", "known_error": "On metals of V to Ni other than oxides and halides in our tests, it told rightly whether a magnet has a net moment or is an antiferromagnet in 82 of 96, made strong magnets' net moments 14% too large on average, and gave moments to 13 of 22 that have no magnetic order. Its competing phases and elements may have used any of our builds. Put on one zero, their energies agreed within 0.13 meV per atom in nine of ten, but about one magnetic run in fifty ended in another state."}, "notes": ["The moments are spins alone, and a site's is that within a sphere whose radius is about 0.4 of its atom's shortest bond.", "Plain r²SCAN's moments in the antiferromagnetic metals that we tested were about right where the measured ones are large, but 1 to 2 μB too high where those are about 2 μB or less. Plain r²SCAN also gives moments, small or large, to many metals that have no magnetic order."], "caution": "Some of these results are doubtful; see the notes after them.", "values": {"magnetic_order": "antiferromagnetic", "kind_of_order_is_decided_in_this_method": true, "net_moment_μB_per_formula_unit": 0.0, "site_moments_μB": {"Cr": [3.45, -3.45]}, "list_of_orders": [{"order": "the ground state's order (spins opposed in all of the Cr–Cr pairs at 3.60 Å and all at 3.93 Å)", "energy_meV_per_magnetic_atom": -48}, {"order": "parallel spins", "energy_meV_per_magnetic_atom": 0}, {"order": "spins opposed in all of the Cr–Cr pairs at 3.60 Å and half at 3.93 Å", "energy_meV_per_magnetic_atom": 64}, {"order": "spins opposed in none of the Cr–Cr pairs at 3.60 Å and half at 3.93 Å", "energy_meV_per_magnetic_atom": 98}]}, "structure": {"cell": {"a": 3.959, "c": 3.571}, "sites": [["Cr", "1a", 0, 0, 0], ["Pd", "2e", 0, 0.5, 0.5], ["Cu", "1c", 0.5, 0.5, 0]], "relaxed_in": "r²SCAN", "starting_structure": "a calculated one, made by putting other elements into a structure from the Materials Project or the Crystallography Open Database and relaxing it with the learned potential PET-OMat"}, "ground_state": {"method": "r²SCAN", "program": "dft", "energy_above_hull_meV_per_atom": 0}, "notes_on_the_results": {"notes": ["By their coarse meshes of k-points, the list's energies can be several meV off.", "Spins are opposed in all of the Cr–Cr pairs at 3.57 Å and in all at 3.96 Å. The spins form alternating (111) layers, 2.2 Å apart.", "This is the lowest state found from six collinear starts. The list's distances and energies, per Cr, are from rougher runs with fewer k-points, on the structure relaxed from parallel spins. With the two compared states relaxed and with the full k-points, this state lies 48 meV per Cr below parallel spins. The list leaves out further states, from +172 up."]}}